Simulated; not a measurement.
{"material": "SrNiSn3", "space_group": "I4mm (107)", "method": "Plane-wave PAW DFT in our DFT code, on a perfect, fully ordered crystal, which may really be disordered, or stable only at another pressure or temperature. The main method, r²SCAN, relaxed it at 0 K within its space group, and searched its primitive cell for a lower electronic or magnetic state. Its Fermi surface is in r²SCAN, PBEsol, LAK (the meta-GGA of Lebeda, Aschebrock and Kümmel), HSE06 and r²SCAN with spin–orbit coupling, all from that structure and any moments, with no further search. Spin–orbit coupling is left out unless it's named. The interpolated bands were cut into sheets at a row of energies, for a thermal mean at 295 K, and Chambers's formula was summed over the electrons' semiclassical orbits on them, without magnetic breakdown. Except in any section on phonons, the scattering isn't calculated. Every state is assumed to have either the same mean free path λ or the same relaxation time, whose size then cancels from the weak-field Hall coefficient. In r²SCAN with spin–orbit coupling the sheets are the program's coarser ones, since the run with the usual ones failed. The Hall tensors for assumed scattering in r²SCAN with spin–orbit coupling, at 295 K, and any bands' parts of them, come instead from further runs, in which our own code summed the weak-field limit of Chambers's formula over the sheets' triangles, with no orbits. Those sheets were cut at the usual accuracy.", "definitions": "The Hall tensor R is that of E = (R B) × J, and is negative for electrons. Its mean is a third of its trace. The Hall density is 1/|eR|, from that mean, and counts the carriers only for a single round pocket. ρλ is the resistivity times an equal path, and its mean is that of the mean conductivity. The Hall mobility is the size of the mean R over the mean resistivity, so in an anisotropic metal it mixes directions. It's left out where the anisotropy is extreme, or puts it above the mobility for every choice of axes. The ballistic conductance is per area of the named plane. x lies along a, y in the plane of a and b, and z at right angles to both.", "tests": "Our tests, as shares of a Hall tensor's largest component (or of 0.5e-10 m³/C, if that is more), for assumed scattering: in the main method, finer meshes and sheets moved about 4,000 metals' tensors at 0 K by a median 0.3%, about one in 100 by over 10%, and the worst by 56%. Our own sum over the triangles stands in for the orbits where the usual sheets failed, where ρλ differs over tenfold between directions, or where the tensors at 0 and 295 K lie very far apart. In PBEsol, VASP with BoltzTraP2 repeated 131 cells of up to 8 atoms within a median 2.5% for equal paths and 5% for equal times, though a tenth were over about 20% off, and the worst 73%. The finer settings moved the mean transverse magnetoresistance at 100 T nm by a median 0.3% of itself and up to 20%, where it's over 0.001%. HSE06's k-mesh is twice as coarse as the others', and neither it nor the phonons' meshes were tested.", "lab_check": "Our Hall coefficients missed their lab check, which was fixed beforehand for equal paths. In 15 nonmagnetic compounds at room temperature, two of them silicides and none an aluminide, the main method's differed from the measured ones by a median 59%, with one sign wrong, and 5 of 14 elements' signs were wrong too. For equal times the compounds' differed by 57%, with no sign wrong. With the phonons' own scattering they differed by 39%, with no sign wrong, in the 14 that gave a value. Most of the measurements are of films or were read off figures, and three doubtful ones were left out. Other studies of three of our worst misses, which we looked for only afterwards, differ from those used by up to tenfold and lie nearer to ours, so these figures may overstate our errors up to twofold.", "doubts": ["Some of these results are doubtful; see the notes after them."], "with_the_phonons'_scattering": "Its phonons weren't calculated, so its stability is unchecked too.", "Hall_coefficient_at_295_K_for_assumed_scattering_1e-10_m3_C": {"r²SCAN": {"equal_mean_free_paths": {"field along a": 1.51, "field along c": -0.264, "mean": 0.917}, "equal_relaxation_times": {"field along a": 4.59, "field along c": 4.61, "mean": 4.6}}, "PBEsol": {"equal_mean_free_paths": {"field along a": 0.765, "field along c": 0.503, "mean": 0.677}, "equal_relaxation_times": {"field along a": 3.98, "field along c": 4.89, "mean": 4.29}}, "LAK": {"equal_mean_free_paths": {"field along a": 1.78, "field along c": 0.232, "mean": 1.26}, "equal_relaxation_times": {"field along a": 4.75, "field along c": 4.22, "mean": 4.57}}, "HSE06": {"equal_mean_free_paths": {"field along a": 0.927, "field along c": 0.207, "mean": 0.687}, "equal_relaxation_times": {"field along a": 4.2, "field along c": 4.79, "mean": 4.4}}, "r²SCAN with spin–orbit coupling": {"equal_mean_free_paths": {"field along a": 1.64, "field along c": 0.336, "mean": 1.2}, "equal_relaxation_times": {"field along a": 4.39, "field along c": 4.71, "mean": 4.49}}}, "its_mean_for_equal_paths": {"sign": "All 5 methods with a value have it positive, though they share that assumption.", "range_across_methods_1e-10_m3_C": 0.583, "as_percent_of_their_mean_size": 61.0}, "from_that_mean": {"r²SCAN": {"sign": "as of holes", "Hall_density_1e22_per_cm3": 6.81, "Hall_density_per_atom": 1.67, "Hall_mobility_for_each_nm_of_path_cm2_V_s": 0.466}, "PBEsol": {"sign": "as of holes", "Hall_density_1e22_per_cm3": 9.21, "Hall_density_per_atom": 2.26, "Hall_mobility_for_each_nm_of_path_cm2_V_s": 0.356}, "LAK": {"sign": "as of holes", "Hall_density_1e22_per_cm3": 4.95, "Hall_density_per_atom": 1.22, "Hall_mobility_for_each_nm_of_path_cm2_V_s": 0.627}, "HSE06": {"sign": "as of holes", "Hall_density_1e22_per_cm3": 9.09, "Hall_density_per_atom": 2.23, "Hall_mobility_for_each_nm_of_path_cm2_V_s": 0.35}, "r²SCAN with spin–orbit coupling": {"sign": "as of holes", "Hall_density_1e22_per_cm3": 5.18, "Hall_density_per_atom": 1.27, "Hall_mobility_for_each_nm_of_path_cm2_V_s": 0.579}}, "by_band_in_r²SCAN_for_equal_paths": {"about": "The bands near the Fermi level, upwards in energy, but for those with next to no part. Two that a screw axis sticks together on a face of the zone count as one.", "bands": [{"percent_of_the_conductivity": 8.1, "part_of_the_mean_Hall_coefficient_1e-10_m3_C": 1.39}, {"percent_of_the_conductivity": 37.4, "part_of_the_mean_Hall_coefficient_1e-10_m3_C": 2.65}, {"percent_of_the_conductivity": 54.5, "part_of_the_mean_Hall_coefficient_1e-10_m3_C": -3.12}]}, "magnetoresistance": {"about": "The rise of the resistivity in a field, in % and to no finer than 0.001, for equal paths. It depends only on the field times the path. A mean is over fields and currents along x, y and z. These values have no lab check. In LAK the program warned that the magnetoresistance hadn't converged for some directions of the field.", "transverse_mean": {"r²SCAN": {"100 T nm": 2.4, "1000 T nm": 51.0}, "PBEsol": {"100 T nm": 2.6, "1000 T nm": 57.0}, "LAK": {"100 T nm": 2.1, "1000 T nm": 45.0}, "HSE06": {"100 T nm": 2.3, "1000 T nm": 50.0}, "r²SCAN with spin–orbit coupling": {"100 T nm": 2.1, "1000 T nm": 50.0}}, "longitudinal_mean": {"r²SCAN": {"100 T nm": 1.6, "1000 T nm": 23.0}, "PBEsol": {"100 T nm": 1.6, "1000 T nm": 26.0}, "LAK": {"100 T nm": 1.4, "1000 T nm": 21.0}, "HSE06": {"100 T nm": 1.5, "1000 T nm": 23.0}, "r²SCAN with spin–orbit coupling": {"100 T nm": 1.2, "1000 T nm": 20.0}}, "in_r²SCAN_at_100_T_nm": {"field along x": {"current along x": 2.0, "current along y": 2.8, "current along z": 1.8}, "field along y": {"current along x": 2.8, "current along y": 2.0, "current along z": 1.8}, "field along z": {"current along x": 2.5, "current along y": 2.5, "current along z": 0.67}}}, "Fermi_surface": {"r²SCAN": {"rho_lambda_1e-16_ohm_m2": {"along a": 18.3, "along c": 23.1, "mean": 19.7}, "mean_speed_1e5_m_s": 7.36, "ballistic_conductance_1e15_S_m2": {"(001)": 0.316, "(100)": 0.394, "(110)": 0.391, "(101)": 0.392, "(111)": 0.392}}, "PBEsol": {"rho_lambda_1e-16_ohm_m2": {"along a": 17.5, "along c": 23.1, "mean": 19.0}, "mean_speed_1e5_m_s": 7.04, "ballistic_conductance_1e15_S_m2": {"(001)": 0.324, "(100)": 0.412, "(110)": 0.407, "(101)": 0.409, "(111)": 0.407}}, "LAK": {"rho_lambda_1e-16_ohm_m2": {"along a": 18.7, "along c": 23.8, "mean": 20.1}, "mean_speed_1e5_m_s": 7.45, "ballistic_conductance_1e15_S_m2": {"(001)": 0.303, "(100)": 0.383, "(110)": 0.383, "(101)": 0.382, "(111)": 0.385}}, "HSE06": {"rho_lambda_1e-16_ohm_m2": {"along a": 18.0, "along c": 23.8, "mean": 19.6}, "mean_speed_1e5_m_s": 8.48, "ballistic_conductance_1e15_S_m2": {"(001)": 0.311, "(100)": 0.397, "(110)": 0.397, "(101)": 0.394, "(111)": 0.397}}, "r²SCAN with spin–orbit coupling": {"rho_lambda_1e-16_ohm_m2": {"along a": 19.6, "along c": 23.6, "mean": 20.8}, "mean_speed_1e5_m_s": 7.15, "ballistic_conductance_1e15_S_m2": {"(001)": 0.305, "(100)": 0.369, "(110)": 0.366, "(101)": 0.369, "(111)": 0.368}}}, "at_0_K": {"Hall_coefficient_1e-10_m3_C": {"r²SCAN": {"equal_mean_free_paths": {"field along a": 1.55, "field along c": -2.37, "mean": 0.245}, "equal_relaxation_times": {"field along a": 4.6, "field along c": 4.41, "mean": 4.54}}}, "largest_change_of_a_component_with_finer_meshes_and_sheets_in_r²SCAN": {"equal_mean_free_paths": {"1e-10_m3_C": 0.006, "percent_of_the_largest_component": 0.3}, "equal_relaxation_times": {"1e-10_m3_C": 0.003, "percent_of_the_largest_component": 0.1}}}, "copper_calculated_likewise": {"Hall_coefficient_at_295_K_1e-10_m3_C": {"with_the_phonons'_scattering": {"r²SCAN": -0.399, "PBEsol": -0.389, "RPBE": -0.477}, "equal_mean_free_paths": {"r²SCAN": -0.357, "PBEsol": -0.358, "LAK": -0.35, "HSE06": -0.375}, "equal_relaxation_times": {"r²SCAN": -0.452, "PBEsol": -0.453, "LAK": -0.444, "HSE06": -0.472}}, "transverse_magnetoresistance_at_100_T_nm_percent": {"r²SCAN": 0.027, "PBEsol": 0.027, "LAK": 0.027, "HSE06": 0.028}}, "structure_in_r²SCAN": {"conventional_cell": {"lengths_A": [4.7465, 4.7465, 10.9], "angles_deg": [90.0, 90.0, 90.0]}, "primitive_vectors_A": [[-2.3732, 2.3732, 5.45], [2.3732, -2.3732, 5.45], [2.3732, 2.3732, -5.45]], "fractional_sites": [["Sr", 0.0, 0.0, 0.0], ["Ni", 0.3406, 0.3406, 0.0], ["Sn", 0.569, 0.569, 0.0], ["Sn", 0.7496, 0.2496, 0.5], ["Sn", 0.2496, 0.7496, 0.5]]}, "notes_on_the_results": {"doubts": ["For a field along at least one axis, the Hall coefficient's sign depends on the scattering.", "In r²SCAN its bands' parts of the mean Hall coefficient for equal paths nearly cancel, so unequal scattering could change even its sign."]}, "run_times": ["r²SCAN relaxation of the crystal, with a search for lower electronic states, in our DFT code (5 atoms): 724 s on 32 vCPUs (AMD EPYC 9755).", "r²SCAN Fermi sheets at 295 K, with their orbits in a magnetic field, in our DFT code (5 atoms): 553 s on 16 vCPUs (Intel Xeon).", "r²SCAN Fermi sheets at 0 K, with their orbits in a magnetic field, in our DFT code, 2 runs (5 atoms): 84 to 179 s each on 16 vCPUs (Intel Xeon).", "PBEsol Fermi sheets at 295 K, with their orbits in a magnetic field, in our DFT code (5 atoms): 124 s on 16 vCPUs (AMD EPYC).", "LAK Fermi sheets at 295 K, with their orbits in a magnetic field, in our DFT code (5 atoms): 505 s on 16 vCPUs (Intel Xeon).", "HSE06 Fermi sheets at 295 K, with their orbits in a magnetic field, in our DFT code (5 atoms): 235 s on 16 vCPUs (AMD EPYC).", "r²SCAN with spin–orbit coupling Fermi sheets at 295 K, with their orbits in a magnetic field, in our DFT code, in which at least one calculation stopped for want of memory: 285 s on 16 vCPUs (Intel Xeon).", "r²SCAN with spin–orbit coupling Fermi sheets at 295 K, with their orbits in a magnetic field, in our DFT code (5 atoms): 113 s on 16 vCPUs (Intel Xeon).", "r²SCAN with spin–orbit coupling Fermi sheets at 295 K, for the sum over their triangles, in our DFT code (5 atoms): 1,437 s on 16 vCPUs (Intel Xeon)."]}